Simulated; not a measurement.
{"formula": "Th(NO3)2(OH)2·2H2O", "space_group": "C2/c", "property": "phonon spectrum", "method": {"name": "harmonic phonons by finite displacements in r²SCAN+rVV10", "program": "The DFT code for the forces and phonopy 4.13 for the interpolation, with our own scripts for the force constants and sums", "known_error": "In our tests of r²SCAN on insulators without moments, the highest optical frequency at Γ, without any longitudinal shift, was typically 1.3% from the measured one (91 crystals) and the entropy at 298 K 1.2% (62), with nine in ten within about 6 and 4%, but one soft polar mode was 30% too low."}, "notes": ["The force constants are from frozen waves at 6 distinct wavevectors, on a superlattice that is at least 11 Å across.", "The LO–TO splitting is from Born charges and ε∞ found by perturbation theory with r²SCAN.", "The optical frequencies at Γ are without the shift of the longitudinal modes.", "The sums over the modes are given whether or not the crystal survives to each temperature, and leave out anharmonicity and thermal expansion.", "An instability between the calculated wavevectors could be missed, as could a weak one to a uniform strain.", "The Debye temperature is that of a Debye spectrum with the same mean frequency, and can lie far from the usual one, which rests on the sound waves.", "The dispersion's lines are in the reciprocal axes of the conventional cell, and run from Γ up to the wave that doubles the primitive cell. A point with * is interpolated, which is least sure for the lowest branches, and can make a real mode imaginary. At ζ = 0 the longitudinal modes have their shift for that direction. Only the lowest and the highest modes are listed, and … stands for the rest.", "Wavevectors q are in the reciprocal axes of the conventional cell.", "The vibrations are calculated without spin–orbit coupling, which can shift them with such heavy atoms.", "The remaining notes are on the crystal's structure and ground state.", "The gap in r²SCAN+rVV10 is typically 20 to 30% too narrow, by our tests."], "caution": "Some of these results are doubtful; see the notes after them.", "structure": {"cell": {"a": 13.935, "b": 9.021, "c": 5.808, "beta": 102.33}, "sites": [["Th", "4e", 0, 0.1494, 0.25], ["N", "8f", 0.1689, 0.3697, 0.159], ["H", "8f", 0.0799, 0.3903, 0.6239], ["H", "8f", 0.1496, 0.0636, 0.9675], ["H", "8f", 0.1642, 0.274, 0.6594], ["O", "8f", 0.0784, 0.4013, 0.1364], ["O", "8f", 0.0862, 0.032, 0.9929], ["O", "8f", 0.0927, 0.2839, 0.6224], ["O", "8f", 0.1973, 0.247, 0.2516], ["O", "8f", 0.2245, 0.4569, 0.0914]], "relaxed_in": "r²SCAN+rVV10", "starting_structure": "a measured one from the Crystallography Open Database"}, "values": {"has_imaginary_modes": false, "highest_frequency_cm-1": 3684, "optical_frequencies_at_gamma_cm-1": [69, 70, 89, 92, 94, 96, 111, 111, 113, 122, 126, 132, 136, 138, 138, 141, 147, 151, 155, 157, 162, 163, 166, 176, 182, 186, 189, 203, 206, 208, 209, 217, 220, 223, 231, 233, 237, 242, 261, 301, 303, 304, 309, 335, 347, 373, 396, 429, 459, 468, 480, 497, 507, 514, 530, 582, 584, 589, 625, 675, 680, 685, 686, 730, 730, 734, 734, 738, 739, 739, 745, 752, 757, 758, 760, 804, 808, 811, 813, 820, 828, 840, 843, 1076, 1077, 1079, 1082, 1332, 1337, 1357, 1379, 1481, 1485, 1487, 1501, 1648, 1652, 1658, 1673, 3504, 3505, 3513, 3528, 3546, 3551, 3556, 3564, 3642, 3645, 3645, 3656], "highest_longitudinal_frequency_at_gamma_cm-1": 3684, "frequencies_at_zone_boundary_cm-1": {"q = (1/2, 1/2, 0)": [34, 48, 54, 68, 72, 72, 88, 100, 101, 104, 105, 115, 120, 127, 128, 134, 137, 140, 146, 147, 154, 155, 159, 164, 168, 168, 179, 183, 185, 197, 198, 200, 205, 207, 220, 222, 230, 231, 237, 239, 257, 259, 297, 303, 305, 309, 335, 347, 373, 396, 430, 456, 470, 481, 496, 521, 524, 536, 578, 588, 596, 619, 676, 681, 682, 690, 728, 729, 732, 735, 738, 740, 742, 743, 754, 755, 758, 761, 802, 807, 810, 813, 822, 828, 848, 854, 1077, 1078, 1079, 1080, 1334, 1349, 1362, 1384, 1482, 1485, 1497, 1518, 1647, 1653, 1667, 1672, 3505, 3508, 3514, 3525, 3551, 3558, 3562, 3567, 3642, 3645, 3654, 3664], "q = (1, 0, 0)": [35, 41, 61, 63, 71, 80, 82, 94, 108, 108, 116, 118, 121, 128, 133, 135, 136, 138, 142, 145, 156, 158, 158, 162, 171, 172, 173, 179, 181, 195, 197, 198, 207, 220, 223, 223, 225, 230, 243, 244, 246, 247, 297, 298, 309, 312, 335, 347, 373, 395, 427, 457, 483, 491, 495, 520, 530, 536, 570, 587, 594, 616, 676, 676, 685, 692, 728, 729, 734, 736, 738, 740, 741, 748, 755, 755, 755, 762, 797, 809, 810, 811, 825, 827, 835, 858, 1078, 1078, 1079, 1080, 1326, 1357, 1365, 1392, 1478, 1487, 1494, 1515, 1645, 1654, 1658, 1679, 3510, 3511, 3516, 3518, 3547, 3547, 3565, 3570, 3642, 3646, 3650, 3682], "q = (1/2, 1/2, 1/2)": [45, 53, 57, 58, 90, 95, 98, 101, 101, 102, 110, 121, 123, 124, 128, 133, 136, 138, 145, 145, 152, 154, 158, 159, 171, 172, 176, 182, 188, 195, 202, 202, 205, 216, 218, 221, 222, 226, 236, 240, 242, 252, 299, 300, 307, 307, 359, 359, 402, 403, 450, 457, 460, 462, 494, 498, 522, 527, 583, 584, 611, 614, 695, 699, 706, 713, 729, 731, 732, 736, 739, 742, 742, 745, 754, 756, 758, 759, 804, 806, 807, 808, 824, 834, 845, 852, 1077, 1077, 1079, 1080, 1344, 1345, 1362, 1364, 1476, 1481, 1501, 1517, 1654, 1655, 1659, 1660, 3508, 3511, 3512, 3515, 3552, 3554, 3559, 3560, 3644, 3647, 3649, 3651], "q = (0, 0, 1/2)": [47, 47, 57, 57, 90, 90, 98, 98, 105, 105, 115, 115, 127, 127, 131, 131, 140, 140, 147, 147, 152, 152, 158, 158, 171, 171, 174, 174, 198, 198, 205, 205, 209, 209, 217, 217, 223, 223, 231, 231, 253, 253, 301, 301, 304, 304, 358, 358, 402, 402, 456, 456, 462, 462, 496, 496, 520, 520, 586, 586, 617, 617, 695, 695, 717, 717, 729, 729, 736, 736, 737, 737, 745, 745, 756, 756, 759, 759, 806, 806, 808, 808, 834, 834, 843, 843, 1076, 1076, 1080, 1080, 1345, 1345, 1358, 1358, 1478, 1478, 1506, 1506, 1655, 1655, 1659, 1659, 3507, 3507, 3519, 3519, 3547, 3547, 3561, 3561, 3644, 3644, 3649, 3649], "q = (1, 0, 1/2)": [57, 57, 63, 63, 91, 91, 97, 97, 101, 101, 116, 116, 121, 121, 128, 128, 141, 141, 145, 145, 155, 155, 159, 159, 168, 168, 173, 173, 192, 192, 203, 203, 214, 214, 218, 218, 226, 226, 237, 237, 244, 244, 299, 299, 308, 308, 360, 360, 404, 404, 454, 454, 461, 461, 495, 495, 526, 526, 587, 587, 609, 609, 698, 698, 706, 706, 732, 732, 736, 736, 741, 741, 742, 742, 754, 754, 760, 760, 805, 805, 807, 807, 822, 822, 855, 855, 1078, 1078, 1079, 1079, 1343, 1343, 1367, 1367, 1477, 1477, 1509, 1509, 1650, 1650, 1665, 1665, 3508, 3508, 3516, 3516, 3546, 3546, 3564, 3564, 3646, 3646, 3653, 3653]}, "dispersion_cm-1": {"(ζ, 0, 0)": {"ζ = 0": [0, 0, 0, 70, 72, 89, 92, 94, 109, 111, 111, 116, 122, 126, 132, 136, 138, "…", 3565, 3642, 3645, 3656, 3681], "ζ = 1/2*": [23, 26, 57, 67, 68, 84, 86, 99, 101, 105, 113, 120, 124, 128, 131, "…", 3567, 3642, 3645, 3653, 3682], "ζ = 1": [35, 41, 61, 63, 71, 80, 82, 94, 108, 108, 115, 118, 121, 128, 133, "…", 3570, 3642, 3645, 3650, 3682]}, "(0, ζ, 0)": {"ζ = 0": [0, 0, 0, 69, 70, 89, 94, 95, 96, 111, 111, 113, 126, 126, 132, 136, 138, "…", 3572, 3645, 3645, 3646, 3656], "ζ = 1/2*": [33, 39, 56, 66, 70, 74, 89, 95, 100, 107, 107, 117, 120, 125, 126, "…", 3568, 3644, 3645, 3649, 3665], "ζ = 1": [35, 41, 61, 63, 71, 80, 82, 94, 108, 108, 115, 118, 121, 128, 133, "…", 3570, 3642, 3645, 3650, 3682]}, "(0, 0, ζ)": {"ζ = 0": [0, 0, 0, 70, 73, 89, 92, 94, 96, 111, 111, 113, 122, 126, 132, 136, 138, "…", 3564, 3642, 3645, 3646, 3656], "ζ = 1/4*": [25, 28, 48, 65, 81, 90, 92, 98, 99, 109, 112, 114, 121, 129, 133, "…", 3563, 3642, 3645, 3646, 3654], "ζ = 1/2": [47, 47, 57, 57, 90, 90, 98, 98, 105, 105, 115, 115, 127, 127, 131, 131, 140, 140, 147, 147, 152, 152, 158, 158, 171, 171, 174, 174, 198, 198, "…", 3519, 3519, 3547, 3547, 3561, 3561, 3644, 3644, 3649, 3649]}}, "density_of_states": {"bin_width_cm-1": 200, "percent_of_modes": [27, 16, 10, 15, 7, 4, 4, 4, 4, 0, 0, 0, 0, 0, 0, 0, 0, 7, 4]}, "mean_frequency_cm-1": 868, "mean_frequency_by_element_cm-1": {"Th": 117, "N": 942, "H": 1663, "O": 451}, "debye_temperature_of_the_mean_frequency_K": 1665, "widest_gap_cm-1": 1821, "branch_groups": [{"branches": 42, "range_cm-1": [0, 282], "kinetic_energy_percent": {"O": 78, "Th": 13}}, {"branches": 4, "range_cm-1": [296, 312], "kinetic_energy_percent": {"O": 86}}, {"branches": 4, "range_cm-1": [335, 408], "kinetic_energy_percent": {"O": 89}}, {"branches": 8, "range_cm-1": [426, 554], "kinetic_energy_percent": {"H": 50, "O": 48}}, {"branches": 4, "range_cm-1": [570, 628], "kinetic_energy_percent": {"H": 89, "O": 10}}, {"branches": 16, "range_cm-1": [675, 762], "kinetic_energy_percent": {"H": 48, "O": 47}}, {"branches": 8, "range_cm-1": [797, 861], "kinetic_energy_percent": {"H": 47, "N": 37, "O": 16}}, {"branches": 4, "range_cm-1": [1076, 1082], "kinetic_energy_percent": {"O": 98}}, {"branches": 4, "range_cm-1": [1326, 1392], "kinetic_energy_percent": {"N": 70, "O": 29}}, {"branches": 4, "range_cm-1": [1473, 1530], "kinetic_energy_percent": {"N": 66, "O": 30}}, {"branches": 4, "range_cm-1": [1645, 1683], "kinetic_energy_percent": {"H": 89}}, {"branches": 4, "range_cm-1": [3504, 3529], "kinetic_energy_percent": {"H": 96}}, {"branches": 4, "range_cm-1": [3545, 3572], "kinetic_energy_percent": {"H": 92}}, {"branches": 4, "range_cm-1": [3642, 3684], "kinetic_energy_percent": {"H": 94}}], "zero_point_energy_meV_per_atom": 161.4, "vibrational_free_energy_meV_per_atom": {"50 K": 161, "100 K": 160, "200 K": 152, "298 K": 138, "600 K": 70, "1000 K": -64}, "vibrational_entropy_J_per_K_mol_atoms": {"50 K": 1.4, "100 K": 4.6, "200 K": 10.6, "298 K": 15.6, "600 K": 27.0, "1000 K": 37.2}, "isochoric_heat_capacity_J_per_K_mol_atoms": {"50 K": 2.8, "100 K": 6.6, "200 K": 10.9, "298 K": 13.9, "600 K": 18.6, "1000 K": 21.1}, "isochoric_specific_heat_at_298_K_J_per_g_K": 0.618, "mean_on_site_force_constant_N_per_m": {"Th": 314, "N": 953, "H": 270, "O": 423}, "rms_displacement_along_one_axis_at_298_K_Å": {"Th": 0.091, "N": 0.111, "H": 0.181, "O": 0.132}, "rms_displacement_along_one_axis_at_0_K_Å": {"Th": 0.031, "N": 0.057, "H": 0.144, "O": 0.07}, "rms_displacement_by_axis_at_298_K_Å": {"Th": {"a": 0.095, "b": 0.087, "c": 0.091}, "N": {"a": 0.1, "b": 0.112, "c": 0.119}, "H": {"a": 0.161, "b": 0.179, "c": 0.201}, "O": {"a": 0.116, "b": 0.13, "c": 0.148}}}, "ground_state": {"method": "r²SCAN+rVV10", "program": "dft", "energy_above_hull_meV_per_atom": 0, "magnetic_order": "none"}, "notes_on_the_results": {"notes": ["The zone's boundary is listed only where a wave doubles the cell. The softest mode there has 68% of its kinetic energy on Th and 28% on O, and moves the atoms mostly along c.", "The displacements are rough, since they rest on long waves that slide layers, chains or molecules past one another."]}, "run_times": {"this_property": ["r²SCAN+rVV10 single point, 262 runs: from 10 s (38 atoms, 48 k-points) to 42 s (76 atoms, 24 k-points) on 16 vCPUs, summing to 1.8 h.", "r²SCAN DFPT permittivity and Born charges with their ground state (38 atoms, 32 k-points, further k-points of its own for the field's response): 17 s on 16 vCPUs (AMD EPYC).", "phonopy, phonon spectrum and thermal properties from given force constants (38 atoms): 12 s on 4 vCPUs (AMD EPYC).", "phonopy, phonon density of states from given force constants (38 atoms): 5 s on 4 vCPUs (AMD EPYC).", "phonopy, phonon dispersion from given force constants (38 atoms): 2 s on 4 vCPUs (AMD EPYC).", "Together these used 29 vCPU-hours."]}}